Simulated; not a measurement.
{"formula": "Y3Cu2B2N3", "space_group": "I4/mmm", "property": "orbital make-up of the electronic states", "method": {"name": "r²SCAN, with Löwdin's projections of the states", "program": "our DFT code", "known_error": "In our tests on 61 crystals, our DFT code and VASP agreed within 0.05 eV on a centre and 1 point on a share nine times in ten, but another choice of orbitals often changes a share by 10 to 60% of itself, and typically moves a centre by 0.1 eV, or by 0.3 for an early metal's d and 0.7 for a metal's p."}, "notes": ["Our DFT code projects the states on free atoms' orbitals, made orthogonal by Löwdin's method, and our own script averages over energy, so counts and shares are approximate.", "A shell's centre is the mean energy of the middle 80% of its filled states, over all its element's atoms, and its marks are the means around their 10% and 90% points. Its count includes its share of the bonds, so a formally empty shell has one too.", "What a shell has below the lowest energy that is counted, as in the 2s bands of N, O and F, is left out, so its count can be short.", "Energies are from the Fermi level, and states are counted down to −12 eV. A shell may have gaps between its marks, so its centre is a mean and needn't be a level. Weight in a distant band can pull a mark far out, and the centre too.", "Densities of states are of both spins, and are converged to about 5%, except beside narrow peaks and in dips. Those at the Fermi level are averaged over about 0.1 eV, so beside a steep edge they take in its tail.", "The rest of the states lies in shells that aren't named, such as most elements' outer s, or in no orbital, as between the atoms. Most metals' empty p shells aren't projected on, so their neighbours' counts and shares take in part of that weight.", "The d shell of Y is wide enough to take in part of the neighbours' states, so its weight in the filled states and at the Fermi level can be too high."], "values": {"filled_shells": {"Y 4d": {"electrons_per_atom": 1.6, "centre_eV": -3.45, "lower_mark_eV": -6.9, "upper_mark_eV": -0.7}, "Cu 3d": {"electrons_per_atom": 9.6, "centre_eV": -3.77, "lower_mark_eV": -5.4, "upper_mark_eV": -2.6}, "B 2p": {"electrons_per_atom": 2.4, "centre_eV": -4.46, "lower_mark_eV": -7.3, "upper_mark_eV": -0.7}, "N 2p": {"electrons_per_atom": 4.1, "centre_eV": -4.15, "lower_mark_eV": -6.7, "upper_mark_eV": -2.1}}, "states_at_the_fermi_level_per_eV_per_atom": 0.25, "mean_states_per_eV_per_atom_in_ranges_from_the_fermi_level": {"−1.5 to 0 eV": 0.26, "−0.3 to 0 eV": 0.25, "0 to 0.3 eV": 0.25, "0 to 1.5 eV": 0.19}, "shares_at_the_fermi_level_percent": {"Y 4d": 36, "B 2p": 28, "Cu 3d": 13, "N 2p": 12, "the rest": 11}, "states_at_the_fermi_level_per_eV_per_atom_of_its_element": {"Y 4d": 0.3, "Cu 3d": 0.17, "B 2p": 0.35, "N 2p": 0.11}}, "structure": {"cell": {"a": 3.481, "c": 20.418}, "sites": [["Y", "2a", 0, 0, 0], ["Y", "4e", 0, 0, 0.3786], ["Cu", "4d", 0, 0.5, 0.25], ["B", "4e", 0, 0, 0.1847], ["N", "2b", 0, 0, 0.5], ["N", "4e", 0, 0, 0.1141]], "relaxed_in": "r²SCAN", "starting_structure": "a calculated one from the Alexandria database"}, "ground_state": {"method": "r²SCAN", "program": "our DFT code", "energy_above_hull_meV_per_atom": 51, "magnetic_order": "none"}, "notes_on_the_results": {"notes": ["Within 1.5 eV of the Fermi level the density of states, per eV and atom and averaged over about 0.1 eV, is highest (0.33) at −1.20 eV. Within 1.5 eV of the Fermi level it is lowest (0.11) at +1.20 eV."]}, "run_times": {"this_property": ["Our DFT code, r²SCAN single point with density of states (10 atoms, 10×10×10 k-mesh, 19×19×19 k-mesh for the density of states): 24 s on 16 vCPUs (AMD EPYC)."]}}